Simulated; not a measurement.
{"formula": "MnScIrO6", "space_group": "P-31c", "property": "relaxed structure and formation energy", "method": {"name": "r²SCAN+U (U = 1.7 eV on Mn)", "program": "our DFT code", "known_error": "On oxides and halides with a U in our tests, it missed measured formation enthalpies by 0.03 eV per atom and volumes by 1% on average. Its competing phases and elements may have used any of our builds. Put on one zero, their energies agreed within 0.13 meV per atom in nine of ten, but about one magnetic run in fifty ended in another state."}, "notes": ["A learned potential took the relaxation's first steps, and DFT finished it. No distortion of lower symmetry was looked for, except any that an order of spins or orbitals brings, so the crystal may be unstable against one.", "The values with spin–orbit coupling rest on a further run, with no atom moved and the spins started along c. All the others leave it out. In our tests on six compounds, our DFT code and VASP differed by 0.01 eV per atom on average in the coupling's effect on the formation energy.", "The hull is built from a list of measured and predicted phases of these elements, in the same method. Most of those were relaxed by a learned potential and then loosely by DFT, which in a few left the potential's cell as it was.", "The energies of the metals with a U, and of O₂, F₂ and Cl₂, each have a shift that is fitted to measured formation enthalpies.", "The states at the Fermi level are averaged over about 0.1 eV.", "Our list of phases has no other structure of this formula, so none was compared.", "The magnetic orders were compared without spin–orbit coupling, which is strong on Ir, and can change which is lowest.", "r²SCAN+U can choose the wrong magnetic order, or give one to a crystal that really has none."], "caution": "Some of these results are doubtful; see the notes after them.", "structure": {"cell": {"a": 5.023, "c": 8.584}, "sites": [["Mn", "2b", 0, 0, 0], ["Sc", "2c", "1/3", "2/3", 0.25], ["Ir", "2d", "2/3", "1/3", 0.25], ["O", "12i", 0.0177, 0.3372, 0.6223]], "relaxed_in": "r²SCAN+U (U = 1.7 eV on Mn)", "before_relaxation": {"source": "a calculated one from the Alexandria database", "space_group": "P-31c", "cell": {"a": 5.186, "c": 8.91}, "sites": [["Mn", "2b", 0, 0, 0], ["Sc", "2c", "1/3", "2/3", 0.25], ["Ir", "2d", "2/3", "1/3", 0.25], ["O", "12i", 0.0226, 0.3557, 0.6281]]}}, "values": {"formation_energy_eV_per_atom": -1.919, "energy_above_hull_meV_per_atom": 159, "band_gap_eV": 0.0, "states_at_fermi_level_per_eV_per_atom": 0.25, "unenhanced_sommerfeld_coefficient_mJ_per_K2_per_mol_of_atoms": 0.59, "density_g_per_cm3": 6.87, "volume_Å3_per_atom": 10.42, "magnetic_order": "ferrimagnetic", "kind_of_order_is_decided_in_this_method": true, "net_moment_μB_per_formula_unit": 1.0, "formation_energy_with_spin_orbit_eV_per_atom": -1.932, "band_gap_with_spin_orbit_eV": 0.0, "states_at_fermi_level_with_spin_orbit_per_eV_per_atom": 0.23, "dimensions_of_bonding": 3, "is_polar": false, "nearest_neighbours_Å": {"Ir–O": 1.96, "Mn–O": 1.96, "Sc–O": 2.07}, "neighbours": {"Mn": "6 O at 1.96 Å [MnO₆ octahedron, angles 86 to 94°]", "Sc": "6 O at 2.07 Å [ScO₆ octahedron, angles 85 to 95°]", "Ir": "6 O at 1.96 Å [IrO₆ octahedron]", "O": "1 Ir at 1.96 Å, 1 Mn at 1.96 Å and 1 Sc at 2.07 Å"}, "shortest_distances_of_other_pairs_Å": {"Sc–Ir": 2.9, "Mn–Sc": 3.61, "Mn–Ir": 3.61}, "lowest_mixture_of_other_formulas": [{"formula": "Mn2Sc2O7", "space_group": "Fd-3m", "share_of_atoms": 0.611, "formation_energy_eV_per_atom": -2.83, "structure_is_from": "the Materials Project"}, {"formula": "IrO2", "space_group": "P4_2/mnm", "share_of_atoms": 0.333, "formation_energy_eV_per_atom": -1.048, "structure_is_from": "the Materials Project"}, {"formula": "O2", "share_of_atoms": 0.056}], "energy_above_that_mixture_meV_per_atom": 159}, "notes_on_the_results": {"notes": ["Through its 6 O, Mn shares corners with 6 Sc and 6 Ir. Through its 6 O, Sc shares edges with 3 Ir, and corners with 6 Mn. Through its 6 O, Ir shares edges with 3 Sc, and corners with 6 Mn.", "The formation energy is relative to Mn's fitted energy, hcp Sc (ferromagnetic in r²SCAN, unlike the real metal; the moments lower that metal by about 40 meV per Sc atom), fcc Ir and O₂'s fitted energy.", "Occupations of the d shells' natural orbitals, out of 1 for each spin, with U = 1.7 eV on Mn: Mn, majority 0.99 × 3, 0.58 × 2 and minority 0.25 × 2, 0.11, 0.10 × 2.", "The electrons with a U may settle in several states, and this is the lowest that a search found in this cell.", "It has no gap, as the valence and conduction bands overlap, by at least 0.42 eV.", "With spin–orbit coupling it has no gap, as the valence and conduction bands, of both spins together, overlap by at least 0.29 eV. Without it there is none, as they overlap by at least 0.42 eV. The two overlaps come from different k-points, so a change in them needn't all be the coupling's.", "The crystal comes out as a metal with its U, which suits insulators: a U favours moments, and an order of charges or orbitals that would open a gap can be missed."]}, "run_times": {"relaxation_and_ground_state": ["The learned potential PET-OMat, first guess at the structure, which DFT may not use (18 atoms): 10 s on 4 vCPUs (Intel Xeon).", "Our DFT code, r²SCAN+U single point (18 atoms, 48 k-points, spin-polarised): 2.9 min on 4 vCPUs (AMD EPYC).", "Our DFT code, r²SCAN+U single point (18 atoms, 196 k-points, spin-polarised, light settings): 16 s on 16 vCPUs (AMD EPYC).", "Our DFT code, r²SCAN+U search for the lowest filling of the orbitals, 3 runs (18 atoms, 18 k-points, spin-polarised, light settings): 12 to 25 s each on 4 vCPUs (AMD EPYC), summing to 50 s.", "Our DFT code, r²SCAN+U single point, 20 runs (18 atoms): from 6 s (48 k-points, spin-polarised, light settings) to 36 s (75 k-points, spin-polarised) on 4 vCPUs (AMD EPYC), summing to 6.3 min.", "Our DFT code, r²SCAN+U single point, 17 runs (spin-polarised): from 7 s (18 atoms, 196 k-points, light settings) to 3.4 min (72 atoms, 192 k-points) on 16 vCPUs (AMD EPYC), summing to 10 min.", "Our DFT code, r²SCAN+U relaxation, 5 runs (spin-polarised): from 23 s (18 atoms, 320 k-points, 6 steps) to 4.1 min (72 atoms, 64 k-points, 15 steps) on 16 vCPUs (AMD EPYC), summing to 6.3 min.", "Our DFT code, r²SCAN+U single point with band energies, 5 runs (18 atoms, 768 k-points, spin-polarised): from 22 s (bands at 39 k-points) to 68 s (bands at 475 k-points) on 16 vCPUs (AMD EPYC), summing to 2.9 min.", "Our DFT code, r²SCAN+U single point with density of states (18 atoms, 144 k-points, 1,152-point k-mesh for the density of states, spin-polarised): 16 s on 16 vCPUs (AMD EPYC).", "Our DFT code, r²SCAN+U+SOC single point with density of states (18 atoms, 144 k-points, 1,152-point k-mesh for the density of states): 58 s on 16 vCPUs (AMD EPYC).", "Our DFT code, r²SCAN+U+SOC single point with band energies (18 atoms, 144 k-points, bands at 18 k-points): 23 s on 16 vCPUs (AMD EPYC).", "Together these used 6.3 vCPU-hours."]}}